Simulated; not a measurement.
{"formula": "LiPr2OsO6", "space_group": "P2_1/c", "property": "phonon spectrum", "method": {"name": "harmonic phonons by finite displacements in r²SCAN", "program": "Our DFT code for the forces and phonopy 4.13 for the interpolation, with our own scripts for the force constants and sums", "known_error": "In our tests of r²SCAN on magnetic insulators, mostly with a U, the highest optical frequency at Γ, without any longitudinal shift, was typically 1% from the measured one and at worst 35% (17 crystals), and the entropy, which lacks the spins' part, up to 22% too low (4)."}, "notes": ["The force constants are from frozen waves at 8 distinct wavevectors, on a superlattice that is at least 10 Å across.", "Its magnetic state has less symmetry than its space group, as has any distortion that comes with it, which can split modes, and where it makes two kinds of one named point, the softer is listed.", "The LO–TO splitting is from Born charges and ε∞ found by perturbation theory in our DFT code with PBEsol+U, on the crystal as relaxed in PBEsol+U, with a U of 2.5 eV on Os, so the longitudinal modes and the highest frequency are less sure than the rest.", "The sums over the modes are given whether or not the crystal survives to each temperature, and leave out anharmonicity, thermal expansion and the spins' part.", "The sums also lack the part of the 4f electrons that are held in the core.", "An instability between the calculated wavevectors could be missed, as could a weak one to a uniform strain.", "The Debye temperature is that of a Debye spectrum with the same mean frequency, and can lie far from the usual one, which rests on the sound waves.", "The dispersion's lines are in the reciprocal axes of the conventional cell, and run from Γ up to the wave that doubles the primitive cell. A point with * is interpolated, which is least sure for the lowest branches, and can make a real mode imaginary. At ζ = 0 the longitudinal modes have their shift for that direction. The moments make some equivalent directions unlike. Each line is only one of those, and its indices don't say which.", "Wavevectors q are in the reciprocal axes of the conventional cell.", "Our tests of these vibrations against measurement had no crystal with a partly filled 4f shell in the core.", "The values leave out spin–orbit coupling.", "The remaining notes are on the crystal's structure and ground state.", "Pr is calculated as trivalent, with its 4f electrons held in the core, so their moment and levels are left out. Its PAW file is pslibrary's, regenerated with an added f projector that was set by agreement with VASP.", "Pr's filled 4f level can really lie above the anions' bands, and narrow the gap greatly.", "With spin–orbit coupling a gap in r²SCAN is usually too narrow, so it needn't be nearer the real one than the gap without.", "The ground state's values with spin–orbit coupling are our DFT code's without it, plus the changes that VASP finds in r²SCAN, since our DFT code can't add it with our PAW files that hold 4f electrons in the core.", "The magnetic orders were compared without spin–orbit coupling, which is strong on Os, and can change which is lowest.", "r²SCAN can choose the wrong magnetic order, or give one to a crystal that really has none."], "caution": "The crystal's structure or ground state is in some doubt; see the notes after the results.", "values": {"has_imaginary_modes": false, "highest_frequency_cm-1": 707, "optical_frequencies_at_gamma_cm-1": [76, 100, 102, 102, 102, 137, 143, 146, 147, 151, 152, 158, 169, 174, 178, 214, 228, 252, 266, 269, 269, 286, 292, 297, 300, 301, 308, 320, 328, 334, 336, 356, 356, 373, 376, 382, 383, 393, 403, 405, 421, 425, 441, 456, 468, 551, 557, 564, 565, 569, 574, 576, 578, 618, 638, 693, 707], "frequencies_at_zone_boundary_cm-1": {"q = (1/2, 1/2, 1/2)": [58, 58, 84, 84, 95, 95, 103, 103, 104, 105, 139, 140, 150, 150, 151, 152, 172, 173, 218, 220, 259, 260, 265, 265, 291, 291, 293, 293, 308, 309, 335, 335, 351, 352, 364, 365, 373, 374, 392, 392, 399, 400, 413, 413, 444, 445, 468, 468, 560, 561, 571, 572, 582, 584, 619, 619, 632, 633, 690, 696], "q = (0, 0, 1/2)": [58, 58, 64, 64, 98, 98, 116, 116, 120, 120, 131, 131, 158, 159, 160, 160, 188, 189, 224, 224, 247, 247, 272, 273, 288, 288, 302, 303, 306, 306, 333, 334, 338, 338, 359, 359, 380, 380, 383, 384, 409, 411, 420, 421, 456, 457, 462, 462, 554, 555, 564, 565, 574, 574, 590, 591, 661, 661, 701, 701], "q = (0, 1/2, 1/2)": [64, 64, 76, 77, 83, 83, 108, 108, 112, 112, 146, 146, 149, 150, 163, 164, 173, 174, 213, 214, 245, 246, 273, 273, 288, 290, 305, 305, 325, 327, 327, 328, 354, 355, 365, 366, 385, 385, 398, 398, 399, 400, 409, 409, 455, 456, 488, 489, 522, 523, 534, 536, 594, 595, 600, 601, 663, 664, 694, 695], "q = (1/2, 0, 0)": [65, 74, 79, 90, 93, 102, 104, 104, 108, 118, 122, 137, 151, 155, 159, 160, 176, 178, 208, 213, 237, 249, 278, 282, 299, 299, 303, 306, 308, 310, 323, 330, 350, 352, 377, 378, 378, 385, 393, 395, 403, 405, 409, 421, 434, 455, 495, 496, 518, 533, 537, 548, 581, 594, 600, 607, 655, 662, 699, 701], "q = (0, 1/2, 0)": [65, 65, 76, 76, 98, 98, 112, 112, 116, 116, 126, 126, 146, 146, 167, 168, 171, 171, 216, 217, 248, 248, 272, 272, 293, 293, 302, 303, 315, 315, 333, 333, 359, 359, 363, 364, 381, 382, 394, 394, 400, 401, 409, 409, 455, 456, 473, 473, 532, 533, 568, 568, 588, 588, 598, 599, 652, 652, 695, 695], "q = (1/2, 0, 1/2)": [69, 70, 75, 75, 91, 91, 108, 108, 118, 118, 136, 136, 150, 150, 163, 163, 173, 173, 213, 214, 249, 250, 275, 275, 289, 290, 305, 306, 314, 314, 332, 333, 344, 345, 373, 374, 384, 385, 391, 391, 402, 402, 412, 412, 456, 456, 468, 468, 528, 528, 583, 584, 585, 585, 596, 596, 650, 650, 699, 700], "q = (1/2, 1/2, 0)": [70, 71, 76, 77, 90, 90, 94, 95, 111, 111, 126, 126, 156, 156, 165, 165, 173, 173, 216, 218, 244, 245, 271, 272, 276, 276, 300, 300, 320, 320, 330, 331, 349, 350, 366, 366, 386, 387, 389, 389, 401, 402, 421, 421, 448, 449, 458, 460, 548, 549, 577, 578, 591, 592, 608, 608, 639, 640, 693, 693]}, "dispersion_cm-1": {"(ζ, 0, 0)": {"ζ = 0": [0, 0, 0, 76, 100, 102, 102, 102, 137, 143, 146, 148, 152, 158, 162, 169, 178, 189, 214, 228, 252, 266, 269, 270, 286, 292, 297, 300, 301, 319, 329, 334, 336, 344, 356, 356, 374, 376, 383, 389, 403, 405, 421, 425, 441, 456, 468, 485, 554, 557, 564, 567, 569, 576, 578, 618, 638, 651, 693, 707], "ζ = 1/4*": [54, 58, 69, 82, 91, 93, 103, 114, 123, 124, 128, 140, 151, 159, 160, 166, 174, 180, 213, 218, 244, 252, 273, 284, 285, 291, 297, 308, 317, 319, 327, 331, 339, 340, 369, 370, 374, 381, 388, 393, 400, 411, 414, 416, 443, 461, 466, 488, 532, 544, 558, 577, 577, 587, 590, 592, 652, 658, 695, 704], "ζ = 1/2": [65, 74, 79, 90, 93, 102, 104, 104, 108, 118, 122, 137, 151, 155, 159, 160, 176, 178, 208, 213, 237, 249, 278, 282, 299, 299, 303, 306, 308, 310, 323, 330, 350, 352, 377, 378, 378, 385, 393, 395, 403, 405, 409, 421, 434, 455, 495, 496, 518, 533, 537, 548, 581, 594, 600, 607, 655, 662, 699, 701]}, "(0, ζ, 0)": {"ζ = 0": [0, 0, 0, 77, 100, 102, 102, 102, 137, 143, 147, 148, 151, 152, 163, 169, 174, 191, 214, 228, 252, 266, 269, 280, 291, 292, 300, 301, 301, 308, 320, 329, 334, 347, 356, 364, 373, 382, 383, 389, 393, 403, 421, 425, 441, 456, 468, 482, 551, 564, 565, 569, 574, 576, 578, 612, 638, 646, 693, 707], "ζ = 1/4*": [39, 46, 50, 77, 95, 102, 106, 106, 130, 131, 134, 145, 147, 152, 164, 165, 173, 181, 216, 222, 245, 256, 273, 280, 288, 294, 298, 304, 306, 314, 324, 339, 344, 351, 358, 369, 373, 383, 387, 391, 396, 402, 418, 418, 446, 458, 469, 480, 544, 545, 559, 571, 573, 586, 596, 608, 644, 648, 692, 704], "ζ = 1/2": [65, 65, 76, 76, 98, 98, 112, 112, 116, 116, 126, 126, 146, 146, 167, 168, 171, 171, 216, 217, 248, 248, 272, 272, 293, 293, 302, 303, 315, 315, 333, 333, 359, 359, 363, 364, 381, 382, 394, 394, 400, 401, 409, 409, 455, 456, 473, 473, 532, 533, 568, 568, 588, 588, 598, 599, 652, 652, 695, 695]}, "(0, 0, ζ)": {"ζ = 0": [0, 0, 0, 76, 100, 102, 102, 102, 137, 143, 146, 149, 152, 157, 158, 169, 178, 191, 214, 228, 252, 266, 269, 271, 286, 292, 297, 300, 301, 309, 328, 333, 336, 343, 356, 356, 376, 381, 383, 390, 403, 405, 421, 425, 441, 449, 468, 474, 553, 557, 564, 568, 569, 576, 578, 618, 638, 658, 693, 707], "ζ = 1/4*": [31, 34, 55, 74, 87, 102, 106, 114, 130, 134, 135, 146, 154, 156, 158, 166, 183, 191, 218, 228, 247, 256, 270, 274, 288, 294, 295, 302, 303, 309, 330, 333, 336, 341, 357, 358, 378, 380, 381, 388, 407, 408, 420, 424, 447, 452, 465, 471, 553, 556, 564, 567, 570, 577, 580, 605, 651, 661, 696, 706], "ζ = 1/2": [58, 58, 64, 64, 98, 98, 116, 116, 120, 120, 131, 131, 158, 159, 160, 160, 188, 189, 224, 224, 247, 247, 272, 273, 288, 288, 302, 303, 306, 306, 333, 334, 338, 338, 359, 359, 380, 380, 383, 384, 409, 411, 420, 421, 456, 457, 462, 462, 554, 555, 564, 565, 574, 574, 590, 591, 661, 661, 701, 701]}}, "density_of_states": {"bin_width_cm-1": 40, "percent_of_modes": [0, 5, 10, 9, 6, 3, 6, 9, 8, 10, 6, 6, 0, 4, 7, 2, 3, 3]}, "mean_frequency_cm-1": 331, "mean_frequency_by_element_cm-1": {"Li": 334, "Pr": 134, "Os": 192, "O": 419}, "debye_temperature_of_the_mean_frequency_K": 634, "widest_gap_cm-1": 22, "branch_groups": [{"branches": 18, "range_cm-1": [0, 192], "kinetic_energy_percent": {"Pr": 61, "Os": 27, "O": 12}}, {"branches": 2, "range_cm-1": [208, 228], "kinetic_energy_percent": {"O": 87, "Pr": 10}}, {"branches": 24, "range_cm-1": [237, 425], "kinetic_energy_percent": {"O": 72, "Li": 22}}, {"branches": 4, "range_cm-1": [434, 496], "kinetic_energy_percent": {"O": 92}}, {"branches": 8, "range_cm-1": [518, 619], "kinetic_energy_percent": {"O": 93}}, {"branches": 2, "range_cm-1": [632, 668], "kinetic_energy_percent": {"O": 92}}, {"branches": 2, "range_cm-1": [690, 707], "kinetic_energy_percent": {"O": 99}}], "zero_point_energy_meV_per_atom": 61.5, "vibrational_free_energy_meV_per_atom": {"50 K": 61, "100 K": 59, "200 K": 49, "298 K": 31, "600 K": -60, "1000 K": -238}, "vibrational_entropy_J_per_K_mol_atoms": {"50 K": 1.6, "100 K": 5.5, "200 K": 13.9, "298 K": 21.0, "600 K": 36.3, "1000 K": 48.5}, "isochoric_heat_capacity_J_per_K_mol_atoms": {"50 K": 3.4, "100 K": 8.4, "200 K": 15.9, "298 K": 19.7, "600 K": 23.4, "1000 K": 24.4}, "isochoric_specific_heat_at_298_K_J_per_g_K": 0.343, "mean_on_site_force_constant_N_per_m": {"Li": 48, "Pr": 195, "Os": 654, "O": 187}, "rms_displacement_along_one_axis_at_298_K_Å": {"Li": 0.121, "Pr": 0.075, "Os": 0.06, "O": 0.083}, "rms_displacement_along_one_axis_at_0_K_Å": {"Li": 0.089, "Pr": 0.033, "Os": 0.027, "O": 0.056}, "rms_displacement_by_axis_at_298_K_Å": {"Li": {"a": 0.123, "b": 0.132, "c": 0.11}, "Pr": {"a": 0.077, "b": 0.075, "c": 0.072}, "Os": {"a": 0.06, "b": 0.062, "c": 0.059}, "O": {"a": 0.084, "b": 0.085, "c": 0.082}}}, "structure": {"cell": {"a": 5.486, "b": 5.748, "c": 9.505, "beta": 124.84}, "sites": [["Li", "2a", 0, 0, 0], ["Pr", "4e", 0.2348, 0.0622, 0.7489], ["Os", "2d", 0.5, 0, 0.5], ["O", "4e", 0.1661, 0.1917, 0.4556], ["O", "4e", 0.2636, 0.7154, 0.4517], ["O", "4e", 0.3448, 0.0248, 0.2566]], "relaxed_in": "r²SCAN", "starting_structure": "a calculated one from the Materials Project"}, "ground_state": {"method": "r²SCAN", "program": "our DFT code", "energy_above_hull_meV_per_atom": 0, "magnetic_order_without_4f_moments": "antiferromagnetic"}, "notes_on_the_results": {"notes": ["The optical frequencies at Γ are without the shift of the longitudinal modes, which takes none above the highest.", "The zone's boundary is listed only where a wave doubles the cell. The softest mode there has 70% of its kinetic energy on Pr and 20% on Os. Pr moves furthest.", "The forces are those of its calculated antiferromagnetic order at 0 K.", "The remaining notes are on the crystal's structure and ground state.", "The ground state's band edges weren't searched for again with spin–orbit coupling, so its gap with that may be too wide.", "Without a U, the gap in r²SCAN of a compound with moments on an open d shell can be several times too narrow."]}, "run_times": {"this_property": ["Our DFT code, r²SCAN single point, 289 runs (spin-polarised): from 41 s (40 atoms, 4×4×4 k-mesh) to 3.8 min (80 atoms, 32 k-points) on 16 vCPUs, summing to 8.9 h.", "Our DFT code, PBEsol+U single point, 2 runs (40 atoms, spin-polarised): 25 s (3×3×3 k-mesh) and 72 s (90 k-points) on 16 vCPUs (AMD EPYC).", "Our DFT code, PBEsol+U relaxation (40 atoms, 3×3×3 k-mesh, spin-polarised, 6 steps): 51 s on 16 vCPUs (AMD EPYC).", "Our DFT code, PBEsol+U single point with band energies, 2 runs (40 atoms, 90 k-points, spin-polarised): 88 s (bands at 24 k-points) and 1.8 min (bands at 93 k-points) on 16 vCPUs (AMD EPYC).", "Our DFT code, PBEsol+U DFPT permittivity and Born charges with their ground state (40 atoms, 48 k-points, 4×4×4 k-mesh for the field's response in a reduced basis, spin-polarised): 12 min on 32 vCPUs (AMD EPYC).", "phonopy, phonon spectrum and thermal properties from given force constants (20 atoms): 25 s on 4 vCPUs (Intel Xeon).", "phonopy, phonon density of states from given force constants (20 atoms): 9 s on 4 vCPUs (Intel Xeon).", "phonopy, phonon dispersion from given force constants (20 atoms): 2 s on 4 vCPUs (Intel Xeon).", "Together these used 149 vCPU-hours."]}}